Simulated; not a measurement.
{"formula": "TiP2Se6", "space_group": "Fdd2", "property": "electric field gradients and quadrupole couplings", "method": {"name": "r²SCAN+rVV10", "program": "dft", "known_error": "In our tests on 74 crystals, 83 quadrupole couplings of various elements lay typically 10% from the measured ones, and within 25% four times in five, though small ones can be far off."}, "notes": ["The gradients are for atoms at rest. Vzz is the tensor's principal value of largest size. A coupling is the size of eQVzz/h, for the isotope's tabulated quadrupole moment Q (Stone, IAEA, INDC(NDS)-0833, 2021). A site's number counts its element's sites in the structure's order.", "The remaining notes are on the crystal's structure and ground state.", "The gap in r²SCAN+rVV10 is typically 20 to 30% too narrow, by our tests."], "structure": {"cell": {"a": 7.927, "b": 11.412, "c": 22.204}, "sites": [["Ti", "8a", 0, 0, 0], ["P", "16b", 0.1085, 0.061, 0.1625], ["Se", "16b", 0.0056, 0.2373, 0.1738], ["Se", "16b", 0.016, 0.2245, 0.9904], ["Se", "16b", 0.0124, 0.2713, 0.3274]], "relaxed_in": "r²SCAN+rVV10", "starting_structure": "a guess, made by putting other elements into another crystal's structure, and relaxing or resizing it with learned potentials"}, "values": {"sites": {"Ti": {"Vzz_1e21_V_per_m2": -1.79, "asymmetry": 0.09, "Vzz_axis": "at 49° to its shortest bond (to Se)", "isotope": "49Ti", "quadrupole_coupling_size_MHz": 10.7, "highest_NQR_line_MHz": 2.29}, "P": {"Vzz_1e21_V_per_m2": 0.48, "asymmetry": 0.3}, "Se1": {"Vzz_1e21_V_per_m2": 40.9, "asymmetry": 0.27}, "Se2": {"Vzz_1e21_V_per_m2": 41.3, "asymmetry": 0.31}, "Se3": {"Vzz_1e21_V_per_m2": 42.6, "asymmetry": 0.2}}}, "ground_state": {"method": "r²SCAN+rVV10", "program": "dft", "energy_above_hull_meV_per_atom": 0, "magnetic_order": "none"}, "notes_on_the_results": {"notes": ["Among the atoms of Ti, Vzz lies along 2 different directions."]}, "run_times": {"this_property": ["r²SCAN+rVV10 single point with electric field gradients (18 atoms, 96 k-points): 28 s on 16 vCPUs (AMD EPYC)."]}}